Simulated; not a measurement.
{"formula": "LaPdSb2", "space_group": "P4/nmm", "property": "vacancy", "of": {"defect": "Pd vacancy", "charge": 0}, "method": {"name": "r²SCAN+rVV10 supercell, relaxed in a fixed cell", "program": "dft", "known_error": "In 25 pure metals the vacancy's energy was 0.3 eV from the measured one on average and up to 1.1 eV off; no alloy or metallic compound was checked, and of magnetic compounds only two oxides, whose O vacancies were 0.3 and 0.9 eV too high."}, "notes": ["It is in a supercell of 48 atoms that repeats every 10.1 Å.", "In the compound the chemical potential of Pd is at most its element's, and wherever it is lower, the vacancy costs less by as much.", "The values leave out spin–orbit coupling."], "structure": {"origin_choice": 2, "cell": {"a": 4.502, "c": 10.105}, "sites": [["La", "2c", 0.25, 0.25, 0.2492], ["Pd", "2a", 0.75, 0.25, 0], ["Sb", "2b", 0.75, 0.25, 0.5], ["Sb", "2c", 0.25, 0.25, 0.8557]], "relaxed_in": "r²SCAN+rVV10", "starting_structure": "a calculated one from the Materials Project"}, "values": {"formation_energy_with_its_atom_put_in_its_element_eV": 0.93, "the_same_with_no_atom_moved_eV": 1.07, "element_as": "fcc Pd (space group Fm-3m, ferromagnetic in r²SCAN+rVV10, unlike the real metal; the moments lower that metal by about 10 meV per Pd atom)", "change_of_net_moment_muB": 0.0}, "ground_state": {"method": "r²SCAN+rVV10", "program": "dft", "energy_above_hull_meV_per_atom": 10, "magnetic_order": "none"}, "notes_on_the_results": {"notes": ["Relaxing moves the nearest atoms: 4 Sb by 0.10 Å inwards; 4 Pd by 0.04 Å outwards on average.", "A learned potential (PET-OMat) gave DFT its first guess, and found no other low minimum by pushing the atoms around this vacancy."]}, "run_times": {"this_property": ["The learned potential PET-OMat, relaxations of a supercell with a vacancy (47 atoms, 1 defect position): 20 s on 16 vCPUs (Intel Xeon).", "r²SCAN+rVV10 relaxation in a fixed cell, 2 runs (18 k-points): 54 s (47 atoms, 5 steps) and 54 s (48 atoms, 6 steps) on 16 vCPUs (AMD EPYC).", "r²SCAN+rVV10 single point, 5 runs: from 30 s (47 atoms, 18 k-points) to 2.3 min (47 atoms, 120 k-points) on 16 vCPUs (AMD EPYC), summing to 7.1 min.", "r²SCAN+rVV10 single point, 2 runs (8 atoms): 14 s (108 k-points) and 2.9 min (720 k-points) on 4 vCPUs (Intel Xeon).", "Together these used 2.7 vCPU-hours.", "Its runs, timed or not, include those on the perfect crystal, but not any shared ones behind its element's energy."]}}